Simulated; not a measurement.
{"formula": "CdSiAs2", "space_group": "I-42d", "property": "core-level shift in X-ray photoemission", "of": {"line": "As 3d", "reference": "arsenic, in space group 166"}, "method": {"name": "r²SCAN without spin–orbit coupling, with a core electron taken out of one atom in a supercell of 64 atoms, and the valence electrons relaxed (ΔSCF). Our own script subtracts the reference crystal's result", "program": "VASP 6.6.1, with our DFT code and pydefect 0.10.1 for a charged supercell's images", "known_error": "In our tests on 31 lines of mostly covalent crystals with a gap and no oxygen or halogen, it missed the measured shifts by 0.3 eV on average, usually too high, and by about 0.9 in diamond, AlN and ZnS, while in ionic oxides most shifts were about 1 eV too high."}, "notes": ["The hole leaves the supercell charged. The screening part includes a correction of +0.16 eV for its periodic images, with the electrons' permittivity of 11.3 to 11.4 that our DFT code gives in r²SCAN.", "Counted from the valence band's top, as the known error's measurements of such crystals are too, a shift tells as much of that top as of the atom's charge. Counted from the Fermi level, as most spectra are, the line would lie higher by up to that top's real distance from the conduction band. The top is r²SCAN's, whose error differs between kinds of state, so a small shift between two crystals with unlike tops may be the functional's.", "A positive shift is a higher binding energy than the reference's. The initial-state part is from the level's depth in the ground state, and the screening part is positive where the hole is screened less well than in the reference. Satellites, vibrations and surfaces are left out.", "The level's depth is from the crystal's own cell, and the screening part from two runs of the supercell with the same settings, with the hole and without. There the hole's atom is a species of its own, and the others may have softer PAW files.", "The reference was calculated at its measured structure."], "caution": "Some of these results are doubtful; see the notes after them.", "structure": {"cell": {"a": 5.918, "c": 10.937}, "sites": [["Cd", "4a", 0, 0, 0], ["Si", "4b", 0, 0, 0.5], ["As", "8d", 0.2905, 0.25, 0.125]], "relaxed_in": "r²SCAN", "starting_structure": "a calculated one from the Materials Project"}, "values": {"binding_energy_from_the_valence_band_top_eV": 40.42, "binding_energy_shift_eV": -1.28, "initial_state_part_eV": -1.58, "screening_part_eV": 0.3, "counted_from": "the valence band's top", "reference_counted_from": "the Fermi level"}, "ground_state": {"method": "r²SCAN", "program": "our DFT code", "energy_above_hull_meV_per_atom": 0, "magnetic_order": "none"}, "notes_on_the_results": {"notes": ["In the supercell of the reference, arsenic, the hole raises the Fermi level by 0.2 eV, so these energies may all be too low by up to that much.", "The remaining notes are on the crystal's structure and ground state.", "At its size, the gap in r²SCAN is typically 20 to 40% too narrow, by our tests, and can be under half the real one."]}, "run_times": {"this_property": ["Our DFT code, r²SCAN DFPT permittivity and Born charges with their ground state (8 atoms, 200 k-points, further k-points of its own for the field's response): 34 s on 16 vCPUs (AMD EPYC).", "pydefect, image-charge correction: 2 s on 4 vCPUs (AMD EPYC).", "Its runs, timed or not, include those on its reference."]}}